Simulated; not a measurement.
{"formula": "CdZnO2", "space_group": "Pna2_1", "property": "point defect", "of": {"defect": "Cd on Zn's site"}, "method": {"name": "HSE06 supercell at one k-point, with the atoms held where r²SCAN left them after a search in PBEsol, and corrected for its size", "program": "VASP 6.6.1, with our DFT code for the band gap and the permittivities, and pydefect 0.10.1 for the correction"}, "notes": ["Charges from +2 to −2 were calculated, in a supercell of 64 atoms whose images lie 10.6 Å apart. There, at one mean-value k-point, away from Γ, VASP relaxed 17 defect structures with PBEsol, and then, with r²SCAN, the best at each charge that the defect held. A relaxation stops, often at its first step in the second functional, once it is predicted to gain under 4 meV more in the first or 8 meV in the second, and that gain is counted. One that runs out of steps may have up to 50 meV left. The size correction (after Kumagai and Oba) uses a static permittivity of 10.1 to 11.1 by axis, from our DFT code's perturbation theory with r²SCAN. That functional gives this crystal a direct gap of only 0.48 eV, so the permittivity is a rough one, from a coarse k-mesh that avoids the points of high symmetry.", "VASP then ran HSE06 on one of the defect's structures and on the perfect cell, with the atoms held. Those are the states that were stable in r²SCAN or might become so, and the hybrid hasn't tested any other charge. The valence-band top is the perfect cell's highest level, moved by r²SCAN's step from its k-point to the true top, and the gap of 1.6 eV is HSE06's by our DFT code.", "An electron that might trap itself beside it wasn't sought. Only the nearest neighbours are listed, so longer bonds may be left out.", "The remaining notes are on the crystal's structure and ground state.", "The gap of an oxide of Zn, Cd, In or tetravalent Sn in r²SCAN is often half the real one."], "caution": "The crystal's structure or ground state is in some doubt; see the notes after the results.", "values": {"host_band_gap_eV": 1.6, "stable_charges": [0], "transition_levels": []}, "structure": {"cell": {"a": 5.896, "b": 6.891, "c": 5.452}, "sites": [["Cd", "4a", 0.0898, 0.1229, 0], ["Zn", "4a", 0.0765, 0.6266, 0.0028], ["O", "4a", 0.0614, 0.6076, 0.3634], ["O", "4a", 0.1004, 0.1423, 0.4069]], "relaxed_in": "r²SCAN", "starting_structure": "a calculated one from the Alexandria database"}, "ground_state": {"method": "r²SCAN", "program": "our DFT code", "energy_above_hull_meV_per_atom": 41, "magnetic_order": "none"}, "notes_on_the_results": {"notes": ["The defect is neutral at every Fermi level, with no level found in the gap. No positive state was found to be stable in the gap. No negative state was found to be stable in the gap.", "Counting from the valence-band top, the study from r²SCAN's energies, in the same gap, has no level in the gap.", "At a charge of 0, it has 4 O at 2.16 Å, where Zn had 4 O at 1.97 Å.", "The remaining notes are on the crystal's structure and ground state.", "Learned potentials relaxed some other structures of this formula and put them higher, and DFT didn't calculate them, so one may still be lower."], "on_the_method": {"known_error": "This sort of defect wasn't checked systematically, but donors' levels deeper than 0.1 eV were 0.3 eV from measured ones on average, and anion vacancies' 0.5 eV."}}, "run_times": {"this_property": ["Our DFT code, r²SCAN single point (16 atoms, 48 k-points): 11 s on 4 vCPUs (AMD EPYC).", "Our DFT code, HSE06 single point (16 atoms, 90 k-points): 1.8 min on 16 vCPUs (AMD EPYC).", "Our DFT code, r²SCAN single point with band energies (16 atoms, 108 k-points, bands at 4 k-points): 20 s on 4 vCPUs (AMD EPYC).", "Our DFT code, r²SCAN DFPT permittivity and Born charges with their ground state (16 atoms, 32 k-points): 2.6 min on 16 vCPUs (AMD EPYC).", "Our DFT code, r²SCAN DFPT Γ-point phonons with their ground state (16 atoms, 32 k-points): 14 min on 16 vCPUs (AMD EPYC).", "pydefect, finite-size charge corrections, 14 runs: 2 s each on 4 vCPUs, summing to 28 s.", "Its runs, timed or not, include those on the perfect crystal, and the semilocal search for the defect's structures."]}}